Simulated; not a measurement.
{"property": "formation energy and charge levels of a defect in a 2D semiconductor or insulator", "host": "monolayer MoS₂ (2H)", "formula": "MoS2", "defect": "the atoms of CO on a site of S", "symbol": "CO_S", "series": ["Groups on a site of S, in monolayer MoS₂, with what is put in changing", "Monolayers with CO on the site of an anion, with the host changing"], "method": "Plane-wave PAW DFT in our DFT code, on a free-standing monolayer that repeats only in its plane, with no symmetry and no vibrations. r²SCAN+rVV10 made 96 rough relaxations in a cell of 48 sites at one k-point, from different sites, remade bonds, random moves and net spins, and from the lowest neutral shapes among 120 relaxations in the learned potential PET-MAD and in another. r²SCAN+rVV10 relaxed the lowest few at each charge in the main cell of 108 sites at Γ, and HSE06, which has no dispersion here, relaxed the lowest few of those, and each charge's shape at the next. r²SCAN+rVV10 also tried HSE06's lowest. rev-vdW-DF2 relaxed only r²SCAN+rVV10's lowest, or failing that HSE06's. Each of these three functionals has its own lattice, which is held. Forces were brought under 0.025 eV/Å. The charges from −2 to +2 were tried. The screened hybrid is a single point on HSE06's structure. It is r²SCAN with a share of exact exchange that follows the sheet's calculated screening, from 6% at short range to 100% at long range. Spin–orbit coupling is only in the values that name it, which are single points with any moment along the normal. Each listed charge's lowest state in the main cell was tested by our DFT code's search for lower electronic states. A charged cell is corrected to a lone defect by our own form of the dielectric-slab correction (after Komsa and others, Phys. Rev. X 4, 031044), with r²SCAN+rVV10's static polarisabilities and the far atoms' potentials.", "lab_check_and_known_error": "This kind missed its lab check for levels, sites and ionisation energies, and passed it for the type of doping. The levels were measured by tunnelling in Mo and W dichalcogenides on substrates, while these sheets are free, and are themselves uncertain by 0.1 to 0.35 eV. With spin–orbit shifts added, HSE06's one-electron levels missed 21 measured depths by 0.30 eV on average (14% of the gap, against a mark of 10%), mostly by being shallower, and ordered 87% of clearly different pairs rightly. Its charge transition levels missed 12 by 0.29 eV (15%), the screened hybrid's by 0.27 (14%), and both ordered only 55% rightly. HSE06 had the measured type of doping in 24 of 26 cases, and the site, shape or spin in 10 of 14, some of them measured on thicker crystals, and two hosts' ionisation energies missed by 3% on average. Before doubtful measurements were set aside those were 25 of 29, 10 of 15 and, for three hosts, 6%. No formation energy was checked against a measurement. In r²SCAN+rVV10, and mostly in Mo and W dichalcogenides, a cell about twice as large moved formation energies and levels by 0.02 eV on average (under 1% of the mean energy or gap), though a shallow carrier's can move by 0.2. In that functional VASP repeated 49 formation energies to 0.02 eV on average (0.7% of their mean size), and 99 levels to under 0.01 eV (0.3% of the gap). In 59 cases from across this kind, a search with three times the starts found an HSE06 state that was over 0.1 eV lower (4% of a typical gap) at 10 of 195 charges, by up to 0.85 eV, though at none in a Mo or W dichalcogenide.", "definitions": "A defect counts as named while its guests stay near their sites and no other atom leaves its own by most of a bond. Other defects of the same atoms, such as swaps, weren't searched in full. Charge transition levels are thermodynamic, between the lowest shapes and spins found at each charge, and include the weakly screened energy of charging a sheet in vacuum. Of the band gaps, only the screened hybrid's and G₀W₀'s have that energy too, so a level just beyond another method's edge (a negative depth) can be inside a free sheet's gap. The screened hybrid's depths can be a few tenths of an eV too large, as its gap is mostly wider than G₀W₀'s and lacks spin–orbit coupling. A substrate or a dielectric would narrow the gap, and make donors and acceptors shallower. A carrier spreads over the cell if its mean weight on the outer half of the atoms is over 60% of that on all. A charge that is only such a carrier isn't counted, and a method that doesn't hold a charge has no value for its levels. A defect that is positive at mid-gap acts as a donor, and one that is negative as an acceptor, while a neutral one may still be a deep trap. There two charges are given where a level lies within 0.1 eV, and a neutral defect's spread carrier counts as given up. The screening length is 2π times the in-plane polarisability. One-electron levels are Kohn–Sham eigenvalues above that method's valence band, aligned by the far atoms with no charge correction. They're among the ten bands on either side of the last filled one, less those that spread over the cell. Without spin or spin–orbit coupling each holds two electrons. HSE06's solid reservoirs have r²SCAN+rVV10's cells, which are scaled to its own minimum unless they hold layers, chains or molecules. In a limit that is rich in one of the host's elements, the monolayer sets the other's, and no further compound is considered. A method in which the monolayer is unstable against its elements has no such limits. Heights count from the bent sheet, and nearest atoms are in Å from the defect's middle, with z along the normal. Moments are Hirshfeld's. A small v is a vacancy.", "notes": ["In HSE06 the level to the charge +2 lies well inside the valence band, and isn't listed."], "host_values": {"lattice_constants_Å": {"HSE06": [3.15], "r²SCAN+rVV10": [3.172], "rev-vdW-DF2": [3.17]}, "bonds_in_HSE06_Å": {"Mo–S": [2.39]}, "band_gap_eV": {"HSE06": 2.22, "screened hybrid": 2.75, "r²SCAN+rVV10": 1.77, "rev-vdW-DF2": 1.73, "r²SCAN+rVV10 with spin–orbit coupling": 1.73, "G₀W₀ from r²SCAN, on HSE06's structure": 2.49}, "valence_band_from_the_vacuum_eV": {"HSE06": -6.38, "screened hybrid": -6.66, "r²SCAN+rVV10": -6.16, "rev-vdW-DF2": -6.16, "r²SCAN+rVV10 with spin–orbit coupling": -6.12}, "static_screening_length_in_r²SCAN+rVV10_Å": 42.2, "formation_energy_eV_per_formula_unit": {"HSE06": -2.92, "r²SCAN+rVV10": -2.78, "rev-vdW-DF2": -2.68}}, "formation_energy_when_neutral_eV": {"from graphite, O₂ gas and α-S": {"HSE06": 1.44, "r²SCAN+rVV10": 1.15, "rev-vdW-DF2": 1.11}, "on the two limits": "They are lower bounds, since a guest's own compounds with the host's elements may form first, which can raise them by several eV.", "Mo-rich, with C from graphite and O from O₂ gas": {"HSE06": -0.03, "r²SCAN+rVV10": -0.24, "rev-vdW-DF2": -0.23}, "S-rich, with C from graphite and O from O₂ gas": {"HSE06": 1.44, "r²SCAN+rVV10": 1.15, "rev-vdW-DF2": 1.11}}, "charge_with_the_Fermi_level_at_mid_gap": {"HSE06": "0", "screened hybrid": "0", "r²SCAN+rVV10": "0", "rev-vdW-DF2": "0"}, "charges_stable_within_the_gap": {"HSE06": [0, -1], "screened hybrid": [1, 0, -1]}, "charge_transition_levels": [{"transition": "(+1/0)", "from_the_vacuum_eV": {"HSE06": -6.4, "screened hybrid": -6.42, "r²SCAN+rVV10": -6.38, "rev-vdW-DF2": -6.31, "r²SCAN+rVV10 with spin–orbit coupling": -6.38}, "above_the_valence_band_eV": {"HSE06": -0.02, "screened hybrid": 0.23, "r²SCAN+rVV10": -0.22, "rev-vdW-DF2": -0.15, "r²SCAN+rVV10 with spin–orbit coupling": -0.25}, "below_the_conduction_band_eV": {"HSE06": 2.25, "screened hybrid": 2.52, "r²SCAN+rVV10": 1.99, "rev-vdW-DF2": 1.87, "r²SCAN+rVV10 with spin–orbit coupling": 1.98}}, {"transition": "(0/-1)", "from_the_vacuum_eV": {"HSE06": -4.95, "screened hybrid": -4.95, "r²SCAN+rVV10": -4.97, "rev-vdW-DF2": -5.06, "r²SCAN+rVV10 with spin–orbit coupling": -4.97}, "above_the_valence_band_eV": {"HSE06": 1.43, "screened hybrid": 1.71, "r²SCAN+rVV10": 1.19, "rev-vdW-DF2": 1.1, "r²SCAN+rVV10 with spin–orbit coupling": 1.16}, "below_the_conduction_band_eV": {"HSE06": 0.79, "screened hybrid": 1.04, "r²SCAN+rVV10": 0.58, "rev-vdW-DF2": 0.63, "r²SCAN+rVV10 with spin–orbit coupling": 0.57}}, {"transition": "(-1/-2)", "from_the_vacuum_eV": {"HSE06": -3.7, "screened hybrid": -3.73, "r²SCAN+rVV10": -3.77, "rev-vdW-DF2": -3.88, "r²SCAN+rVV10 with spin–orbit coupling": -3.77}, "above_the_valence_band_eV": {"HSE06": 2.67, "screened hybrid": 2.93, "r²SCAN+rVV10": 2.39, "rev-vdW-DF2": 2.28, "r²SCAN+rVV10 with spin–orbit coupling": 2.36}, "below_the_conduction_band_eV": {"HSE06": -0.45, "screened hybrid": -0.18, "r²SCAN+rVV10": -0.62, "rev-vdW-DF2": -0.55, "r²SCAN+rVV10 with spin–orbit coupling": -0.63}}], "agreement_of_the_methods": "HSE06, r²SCAN+rVV10 and rev-vdW-DF2 agree on the sign of the formation energy from the elements, and span 0.33 eV, or 23% of the largest. HSE06, screened hybrid, r²SCAN+rVV10 and rev-vdW-DF2 agree on its charge at mid-gap. From the vacuum, the 4 functionals' (+1/0) levels span 0.11 eV, or 5% of HSE06's gap. From the vacuum, the 4 functionals' (0/-1) levels span 0.11 eV, or 5% of HSE06's gap. From the vacuum, the 4 functionals' (-1/-2) levels span 0.18 eV, or 8% of HSE06's gap.", "states": [{"charge": 1, "method": "HSE06", "net_spin_μB": 1, "structure": "One C lies 0.34 Å sideways from a site of S, with 1 O at 1.15 Å and 3 Mo at 2.12, 2.45 and 2.62 Å. One O lies 1.09 Å outwards from a site of S, with 1 C at 1.15 Å.", "largest_moments_μB": ["Mo 0.43", "O 0.18", "Mo 0.14", "C 0.12"], "Bader_charges_e": ["C +0.69", "O -1.09"], "one_electron_levels_in_the_gap_eV": {"HSE06": ["0.86: up, empty, 55% on Mo, 26% on S, 11% on C, 9% on O", "0.84: down, empty, 52% on Mo, 25% on S, 12% on C, 11% on O", "1.17: down, empty, 52% on Mo, 24% on S, 13% on C, 11% on O"], "r²SCAN+rVV10 with spin–orbit coupling": ["0.29: empty", "0.37 (×2): empty"]}, "charge_correction_eV": 0.75, "nearest_atoms": ["C 0.16 0.03 1.53", "O -0.16 -0.03 2.64", "Mo 1.37 0.89 0.02", "Mo -0.20 -1.84 -0.02", "Mo -1.78 0.88 -0.02", "S 2.98 -0.02 1.56", "S 1.40 2.71 1.56", "S 1.38 -2.74 1.54", "S -0.19 -0.02 -1.54", "S -1.75 2.69 1.53", "S -1.75 -2.73 1.54", "S -3.32 -0.02 1.53", "Mo 2.96 -1.83 0.00"]}, {"charge": 0, "method": "HSE06", "net_spin_μB": 2, "structure": "One C lies 0.19 Å inwards from a site of S, with 1 O at 1.18 Å and 3 Mo at 2.27 Å. One O lies 0.99 Å outwards from a site of S, with 1 C at 1.18 Å.", "largest_moments_μB": ["O 0.44", "Mo 0.38", "Mo 0.38", "Mo 0.38", "C 0.22"], "Bader_charges_e": ["C +0.47", "O -1.06"], "one_electron_levels_in_the_gap_eV": {"HSE06": ["1.41 (×2): down, empty, 48% on Mo, 21% on S, 17% on O, 14% on C"], "r²SCAN+rVV10 with spin–orbit coupling": ["0.83 (×2): empty"]}, "nearest_atoms": ["C 0.00 0.00 1.33", "O 0.00 0.00 2.51", "Mo 1.57 0.90 -0.05", "Mo 0.00 -1.81 -0.05", "Mo -1.57 0.90 -0.05", "S 0.00 0.00 -1.60", "S -1.56 2.70 1.53", "S 1.56 -2.70 1.53", "S 3.12 0.00 1.53", "S 1.56 2.70 1.53", "S -3.12 0.00 1.53", "S -1.56 -2.70 1.53"], "next_states_found": [{"higher_by_eV": {"HSE06": 0.11}, "net_spin_μB": 0, "structure": "One C lies 0.14 Å inwards and 0.21 Å sideways from a site of S, with 1 O at 1.17 Å and 3 Mo at 2.13 and 2.40 (×2) Å. One O lies 1.01 Å outwards from a site of S, with 1 C at 1.17 Å. Its moments are opposed (a broken-symmetry state), so this isn't a true gap between multiplets."}]}, {"charge": -1, "method": "HSE06", "net_spin_μB": 1, "structure": "One C lies 0.24 Å inwards and 0.12 Å sideways from a site of S, with 1 O at 1.20 Å and 3 Mo at 2.21 (×2) and 2.34 Å. One O lies 0.95 Å outwards from a site of S, with 1 C at 1.20 Å.", "largest_moments_μB": ["Mo 0.55", "O 0.23", "C 0.06", "Mo 0.06", "Mo 0.06"], "Bader_charges_e": ["C +0.41", "O -1.14"], "one_electron_levels_in_the_gap_eV": {"HSE06": ["0.44: up, filled, 52% on Mo, 25% on S, 12% on O, 11% on C", "0.60: up, filled, 47% on Mo, 21% on S, 18% on O, 14% on C", "0.75: down, filled, 46% on Mo, 21% on S, 19% on O, 14% on C", "1.93: down, empty, 50% on Mo, 22% on S, 17% on O, 11% on C"], "r²SCAN+rVV10 with spin–orbit coupling": ["0.49: filled", "0.66: filled", "0.79: filled", "1.32: empty"]}, "charge_correction_eV": 0.8, "nearest_atoms": ["C 0.06 -0.03 1.26", "O -0.06 0.03 2.45", "Mo 1.51 0.94 -0.09", "Mo -0.07 -1.78 -0.09", "Mo -1.60 0.92 -0.08", "S -0.05 0.03 -1.65", "S 1.49 -2.67 1.50", "S 3.06 0.04 1.50", "S 1.51 2.71 1.51", "S -1.60 -2.66 1.51", "S -1.59 2.72 1.50", "S -3.15 0.02 1.50"]}, {"charge": -2, "method": "HSE06", "net_spin_μB": 0, "structure": "One C lies 0.26 Å inwards from a site of S, with 1 O at 1.21 Å and 3 Mo at 2.24 Å. One O lies 0.95 Å outwards from a site of S, with 1 C at 1.21 Å.", "Bader_charges_e": ["C +0.38", "O -1.22"], "one_electron_levels_in_the_gap_eV": {"HSE06": ["0.11: filled, 59% on Mo, 40% on S", "1.21 (×2): filled, 48% on Mo, 20% on O, 20% on S, 12% on C"], "r²SCAN+rVV10 with spin–orbit coupling": ["0.14 (×2): filled", "1.22 (×4): filled"]}, "charge_correction_eV": 3.18, "nearest_atoms": ["C 0.00 0.00 1.22", "O 0.00 0.00 2.43", "Mo 0.00 -1.80 -0.12", "Mo 1.56 0.90 -0.12", "Mo -1.56 0.90 -0.12", "S 0.00 0.00 -1.69", "S 1.53 -2.67 1.49", "S -3.08 0.01 1.49", "S -1.54 -2.67 1.49", "S -1.55 2.67 1.49", "S 1.55 2.67 1.49", "S 3.08 0.01 1.49"]}], "lowest_neutral_shapes_of_the_search": [{"method": "r²SCAN+rVV10, roughly, in the small cell", "above_the_lowest_eV": 0.0, "net_spin_μB": 2, "structure": "One C lies 0.22 Å inwards from a site of S, with 1 O at 1.19 Å and 3 Mo at 2.28 Å. One O lies 0.97 Å outwards from a site of S, with 1 C at 1.19 Å."}, {"method": "r²SCAN+rVV10, roughly, in the small cell", "above_the_lowest_eV": 0.16, "net_spin_μB": 0, "structure": "One C lies 0.17 Å inwards and 0.25 Å sideways from a site of S, with 1 O at 1.18 Å and 3 Mo at 2.13 and 2.41 (×2) Å. One O lies 1.01 Å outwards and 0.11 Å sideways from a site of S, with 1 C at 1.18 Å."}, {"method": "r²SCAN+rVV10, roughly, in the small cell", "above_the_lowest_eV": 0.17, "net_spin_μB": 0, "structure": "One C lies 0.37 Å inwards and 0.21 Å sideways from a site of S, with 1 O at 1.22 Å and 3 Mo at 2.15 (×2) and 2.29 Å. One O lies 0.62 Å outwards and 0.50 Å sideways from a site of S, with 1 C at 1.22 Å and 1 Mo at 2.46 Å."}, {"method": "r²SCAN+rVV10, roughly, in the small cell", "above_the_lowest_eV": 2.13, "net_spin_μB": 0, "structure": "One C lies 0.72 Å inwards from a site of S, with 3 Mo at 2.01 Å. One O lies 1.38 Å beyond the sheet's outer plane of atoms, in line with a site of S along the normal, with 1 S at 1.47 Å."}], "run_times": ["r²SCAN+rVV10 single point in our DFT code (48 atoms): 16 s on 4 vCPUs (AMD EPYC).", "r²SCAN+rVV10 rough relaxations of the search, up to eight in turn, in our DFT code, 19 runs (49 atoms): 157 to 2,917 s each on 4 vCPUs (AMD EPYC, AMD EPYC 9755, Intel Xeon).", "relaxations with a learned potential, and not DFT (49 atoms): 5 s on one shared H100.", "relaxations with the learned potential PET-MAD, and not DFT (49 atoms): 114 s on 16 vCPUs (Intel Xeon).", "r²SCAN+rVV10 single point in our DFT code, 7 runs (108 to 109 atoms): 28 to 209 s each on 16 vCPUs (AMD EPYC, AMD EPYC 9755, Intel Xeon, Intel Xeon 6975P-C).", "r²SCAN+rVV10 relaxation in our DFT code, 8 runs (109 atoms): 50 to 874 s each on 16 vCPUs (AMD EPYC, Intel Xeon, Intel Xeon 6975P-C).", "HSE06 single point in our DFT code (108 atoms): 13 s on one H200.", "HSE06 relaxation in our DFT code, 7 runs (109 atoms): 14 to 38 s each on one H100.", "HSE06 relaxation in our DFT code, 4 runs (109 atoms): 15 to 34 s each on one H200.", "HSE06 search for a lower electronic state in our DFT code, 4 runs (109 atoms): 42 to 54 s each on one H100.", "r²SCAN+rVV10 search for a lower electronic state in our DFT code, 6 runs (109 atoms): 318 to 881 s each on 16 vCPUs (AMD EPYC, AMD EPYC 9755, Intel Xeon).", "screened hybrid single point in our DFT code (108 atoms): 24 s on one H200.", "screened hybrid single point with a search for a lower electronic state in our DFT code, 4 runs (109 atoms): 45 to 120 s each on one H100.", "rev-vdW-DF2 single point in our DFT code (108 atoms): 30 s on 16 vCPUs (AMD EPYC).", "rev-vdW-DF2 relaxation with a search for a lower electronic state in our DFT code, 5 runs (109 atoms): 86 to 303 s each on 16 vCPUs (AMD EPYC, Intel Xeon, Intel Xeon 6975P-C).", "r²SCAN+rVV10 spin–orbit single point in our DFT code (108 atoms): 11 s on one H200.", "r²SCAN+rVV10 spin–orbit single point with a search for a lower electronic state in our DFT code, 4 runs (109 atoms): 18 to 46 s each on one H100.", "HSE06 search for a lower electronic state in our DFT code (109 atoms): 38 s on one H200.", "screened hybrid single point with a search for a lower electronic state in our DFT code (109 atoms): 100 s on one H200.", "r²SCAN+rVV10 spin–orbit single point with a search for a lower electronic state in our DFT code (109 atoms): 38 s on one H200."]}